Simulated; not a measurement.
{"formula": "ZnInGaTe3S", "space_group": "P1", "property": "electric field gradients and quadrupole couplings", "method": {"name": "r²SCAN+rVV10", "program": "dft", "known_error": "In our tests on 74 crystals, 83 quadrupole couplings of various elements lay typically 10% from the measured ones, and within 25% four times in five, though small ones can be far off."}, "notes": ["The gradients are for atoms at rest. Vzz is the tensor's principal value of largest size. A coupling is the size of eQVzz/h, for the isotope's tabulated quadrupole moment Q (Stone, IAEA, INDC(NDS)-0833, 2021). A site's number counts its element's sites in the structure's order.", "Spin–orbit coupling is left out, which can move the gradients at and beside In and Te. In our tests it moved some heavy elements' by next to nothing, and Bi's in Bi₂Se₃ by over half.", "The remaining notes are on the crystal's structure and ground state.", "The gap in r²SCAN+rVV10 is typically 20 to 30% too narrow, by our tests.", "With spin–orbit coupling a gap in r²SCAN+rVV10 is usually too narrow, so it needn't be nearer the real one than the gap without."], "values": {"sites": {"Zn": {"Vzz_1e21_V_per_m2": -1.52, "asymmetry": 0.51, "isotope": "67Zn", "quadrupole_coupling_size_MHz": 4.48, "highest_NQR_line_MHz": 1.29}, "In": {"Vzz_1e21_V_per_m2": -1.94, "asymmetry": 0.48, "isotope": "115In", "quadrupole_coupling_size_MHz": 36.1, "highest_NQR_line_MHz": 5.91}, "Ga": {"Vzz_1e21_V_per_m2": 1.3, "asymmetry": 0.54, "Vzz_axis": "at 88° to its shortest bond (to S)", "isotope": "69Ga", "quadrupole_coupling_size_MHz": 5.38, "highest_NQR_line_MHz": 2.82}, "Te1": {"Vzz_1e21_V_per_m2": -29.7, "asymmetry": 0.49}, "Te2": {"Vzz_1e21_V_per_m2": -29.1, "asymmetry": 0.46}, "Te3": {"Vzz_1e21_V_per_m2": -30.0, "asymmetry": 0.38}, "S": {"Vzz_1e21_V_per_m2": -9.55, "asymmetry": 0.47, "isotope": "33S", "quadrupole_coupling_size_MHz": 16.0, "highest_NQR_line_MHz": 8.31}}}, "structure": {"cell": {"a": 5.995, "b": 6.001, "c": 7.109, "alpha": 113.42, "beta": 114.85, "gamma": 91.76}, "sites": [["Zn", "1a", 0, 0, 0], ["In", "1a", 0.4643, 0.4659, 0.9935], ["Ga", "1a", 0.6971, 0.2379, 0.473], ["Te", "1a", 0.0894, 0.6189, 0.7099], ["Te", "1a", 0.581, 0.062, 0.7119], ["Te", "1a", 0.8795, 0.8778, 0.2706], ["S", "1a", 0.3517, 0.3422, 0.2478]], "relaxed_in": "r²SCAN+rVV10", "starting_structure": "a calculated one from the Open Quantum Materials Database"}, "ground_state": {"method": "r²SCAN+rVV10", "program": "dft", "energy_above_hull_meV_per_atom": 39, "magnetic_order": "none"}, "notes_on_the_results": {"notes": ["By Löwdin's projections, Ga's p orbital along the axis of Vzz holds 0.63 electrons, and the two across it 0.61 each on average. These counts move charge from anions to cations, so they compare only between sites with like neighbours, and to about 0.03 electron. In our tests an imbalance of under 0.2 electron followed the gradient poorly."]}, "run_times": {"this_property": ["r²SCAN+rVV10 single point with electric field gradients (7 atoms, 210 k-points): 14 s on 16 vCPUs (AMD EPYC).", "r²SCAN+rVV10 single point (7 atoms, 210 k-points): 19 s on 16 vCPUs (AMD EPYC).", "Together these used 8.8 vCPU-minutes."]}}